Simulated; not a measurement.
{"material": "CoAl(110) on Sr-ended SrHfO₃(101) (orthorhombic perovskite structure)", "family": "metal films on oxides and halides", "design": {"metal": "CoAl(110)", "substrate": "SrHfO3(101):Sr"}, "interface": "CoAl(110) on Sr-ended SrHfO₃(101) (orthorhombic perovskite structure)", "metal_structure": "caesium chloride", "model": "A clean film on a clean face, at 0 K. It is strained to a common cell with at least six of its atoms to a layer, and never to a smaller one or a multiple of that, even where the two lattices match, so it usually meets the face at many different sites. The work of adhesion is the work to part them, or twice the metal's surface energy if that is less. The contact angle follows from it by the Young–Dupré equation.", "method": "r²SCAN+rVV10 with PAW at 450 eV, in the DFT code. The learned potential PET-MAD searched for the face's reconstruction and the film's placing, and DFT relaxed the lowest that it found, with the ceramic's lower half held and the film's outer layers rigid. There is no dipole correction. Each material's crystal and surface energy, and an insulator's band edges, were calculated once beforehand, and aren't among this design's timed runs.", "check_against_measurements": {"summary": "The work of adhesion was compared with published wetting, mostly read at second hand (Harding 1970, Ogino 1973, Li 1992, Gladkikh 2015, and others). Nearly all is of liquid drops, whose works were divided by 0.78, the median ratio of the liquids' measured tensions to the calculated surface energies. On 46 pairs, changes were 0.73 J/m² off, against 0.84 for predicting none, but changes of substrate alone were no better than predicting none, and Fe, Co and Ni on silica came out about 1 J/m² too low. So the least change is supported only for a change of metal. A single contact angle, fitted to all pairs, does better, at 0.60. Pairs that reacted in the laboratory were left out, though some are allowed here, such as Ti on MgO. The angle was not scored, and the height and the barrier are unchecked. Three pairs that were found later, on Y₂O₃ and BaTiO₃, were missed by 0.4 to 0.6 J/m², and leave those figures nearly as they are. Only 16 of the listed crystals were compared, so the rest are unchecked, as are films of Sb, Bi and compounds.", "properties": {"work of adhesion": {"bar": "missed, with an error in a change of 0.73 J/m² where at most 0.45 was allowed, and 73% of signs right where 80% were needed", "least_change_taken_as_resolved": "0.8 J/m²"}}, "failed": {"a work of adhesion's change between two substrates": "an error in a change of 0.68 J/m², against a bar of 0.45 and 0.60 for predicting no change"}}, "warnings": ["This face's ending names its highest atoms, or an ionic crystal's highest cation, which needn't make up its whole outer plane.", "The film is perfectly ordered, and none of its elements is let gather at a face. Its contact angle is only formal."], "work_of_adhesion_J_per_m2": 1.42, "work_to_part_J_per_m2": 1.42, "work_to_part_before_sides_relax_J_per_m2": 2.11, "work_to_part_by_PET_MAD_J_per_m2": 1.04, "given_back_as_sides_relax_J_per_m2": {"film": 0.51, "ceramic": 0.19}, "contact_angle_degrees": 118, "metal_surface_energy_J_per_m2": 2.67, "ceramic_surface_energy_mean_of_both_faces_J_per_m2": 1.5, "first_layer_above_highest_ceramic_atom_angstrom": 2.38, "first_layer_to_nearest_ceramic_atom": {"Al–O": {"least_angstrom": 1.92, "mean_angstrom": 2.46, "film_atoms": 6, "film_atoms_near_the_least": 4, "near_means_within_angstrom": 0.35}, "Al–Hf": {"least_angstrom": 3.99, "mean_angstrom": 4.34, "film_atoms": 6, "film_atoms_near_the_least": 4, "near_means_within_angstrom": 0.35}, "Al–Sr": {"least_angstrom": 3.26, "mean_angstrom": 3.31, "film_atoms": 6, "film_atoms_near_the_least": 6, "near_means_within_angstrom": 0.35}, "Co–O": {"least_angstrom": 3.44, "mean_angstrom": 3.55, "film_atoms": 6, "film_atoms_near_the_least": 6, "near_means_within_angstrom": 0.35}, "Co–Hf": {"least_angstrom": 5.12, "mean_angstrom": 5.25, "film_atoms": 6, "film_atoms_near_the_least": 6, "near_means_within_angstrom": 0.35}, "Co–Sr": {"least_angstrom": 2.85, "mean_angstrom": 3.03, "film_atoms": 6, "film_atoms_near_the_least": 5, "near_means_within_angstrom": 0.35}}, "in_the_top_angstrom_of_a_cell_of_the_bare_face": "4 O and 4 Sr", "area_angstrom2": 66.4, "film_principal_strains": [0.0213, -0.0351], "angle_as_laid_between_film_shortest_in_plane_bond_and_face_shortest_repeat_degrees": 33.7, "k_mesh": [3, 3, 1], "electron_barrier_with_HSE06_edges_eV": 2.13, "ceramic_HSE06_gap_on_its_mesh_eV": 5.88, "barrier_range_over_the_middle_atoms_eV": 0.39, "barrier_definition": "The bulk's HSE06 conduction edge, lined up on the electrostatic potential at the slab's middle atoms, less the slab's r²SCAN+rVV10 Fermi level. The range is the span of those atoms' line-ups. That span is between single sites of a thin, relaxed slab, and isn't the mean's error. In 173 test designs the innermost atoms alone moved the mean by at most about 0.25 eV.", "bulk_HSE06_and_r2SCAN_edges_seconds_on_16_CPUs": 79, "crystals": ["SrHfO₃ is indexed in Pnma, with a = 5.781 Å, b = 8.139 Å, c = 5.754 Å, as DFT relaxed it. It started from the Materials Project's entry mp-3378, which PET-MAD relaxed first.", "CoAl is indexed in Pm-3m, with a = 2.818 Å, as DFT relaxed it. It started from the Materials Project's entry mp-284, which PET-MAD relaxed first."], "structure_relaxed_by_PET_MAD": {"cell_angstrom": [[0.0, 8.139, 0.0], [-8.156, 0.0, 0.0], [0.0, 0.0, 30.079]], "elements": ["O", "O", "O", "O", "Hf", "Hf", "Hf", "Hf", "O", "O", "O", "O", "Sr", "Sr", "O", "O", "O", "O", "Sr", "Sr", "O", "O", "O", "O", "Hf", "Hf", "Hf", "Hf", "O", "O", "O", "O", "Sr", "Sr", "O", "O", "O", "O", "Sr", "Sr", "O", "O", "O", "O", "Hf", "Hf", "Hf", "Hf", "O", "O", "O", "O", "Sr", "Sr", "O", "O", "O", "O", "Sr", "Sr", "Al", "Al", "Al", "Al", "Al", "Al", "Co", "Co", "Co", "Co", "Co", "Co", "Al", "Al", "Al", "Al", "Al", "Al", "Co", "Co", "Co", "Co", "Co", "Co", "Al", "Al", "Al", "Al", "Al", "Al", "Co", "Co", "Co", "Co", "Co", "Co", "Al", "Al", "Al", "Al", "Al", "Al", "Co", "Co", "Co", "Co", "Co", "Co"], "positions_angstrom": [[-6.122, 2.038, 5.5], [-4.033, 4.129, 5.71], [-4.033, 8.087, 5.711], [-1.865, 6.107, 5.634], [-6.05, 0.064, 5.914], [-2.015, 8.111, 5.94], [-2.015, 4.103, 5.939], [-6.05, 4.012, 5.914], [-2.011, 2.037, 6.118], [-8.111, 0.047, 6.132], [-8.111, 4.029, 6.132], [-6.13, 6.108, 6.062], [-4.105, 6.106, 7.646], [-8.143, 6.106, 7.68], [-5.843, 3.756, 7.849], [-5.844, 0.319, 7.849], [-2.254, 7.852, 7.866], [-2.255, 4.36, 7.866], [-8.049, 2.038, 7.774], [-3.907, 2.037, 7.86], [-1.764, 2.035, 9.518], [-8.105, 4.385, 9.659], [-8.106, 7.824, 9.66], [-5.722, 6.105, 9.631], [-1.977, 0.008, 9.923], [-6.075, 0.005, 9.916], [-6.074, 4.066, 9.916], [-1.978, 4.063, 9.923], [-6.416, 2.035, 10.115], [-4.029, 0.302, 10.154], [-4.029, 3.768, 10.154], [-2.215, 6.104, 10.237], [-0.033, 6.104, 11.806], [-4.148, 6.104, 11.825], [-1.674, 3.807, 11.952], [-1.673, 0.261, 11.951], [-6.32, 7.876, 11.96], [-6.319, 4.329, 11.959], [-3.931, 2.036, 12.0], [-8.018, 2.037, 12.041], [-5.877, 2.036, 13.761], [-3.999, 4.29, 13.666], [-3.999, 7.919, 13.663], [-1.684, 6.105, 13.829], [-6.04, 8.118, 14.02], [-6.04, 4.091, 14.019], [-1.971, -0.003, 14.003], [-1.97, 4.072, 14.005], [-2.166, 2.036, 14.104], [-8.077, 0.188, 14.328], [-8.076, 3.881, 14.324], [-6.234, 6.104, 14.265], [-4.062, 6.104, 15.781], [-0.048, 6.105, 15.895], [-5.653, 3.93, 16.07], [-5.649, 0.137, 16.068], [-2.312, 8.007, 16.059], [-2.311, 4.199, 16.061], [-8.009, 2.036, 15.983], [-3.98, 2.035, 15.835], [-5.434, 8.168, 17.953], [-5.431, 12.178, 17.956], [-8.065, 8.136, 18.656], [-8.064, 12.21, 18.656], [-10.695, 8.095, 17.942], [-10.694, 12.251, 17.945], [-6.693, 10.173, 18.724], [-6.671, 6.104, 18.688], [-9.466, 10.173, 18.696], [-9.427, 6.104, 18.719], [-12.105, 10.174, 18.671], [-12.172, 6.106, 18.662], [-5.325, 10.169, 20.59], [-5.335, 6.1, 20.596], [-8.071, 10.17, 20.613], [-8.056, 6.1, 20.613], [-10.792, 10.17, 20.606], [-10.801, 6.1, 20.585], [-6.667, 8.137, 20.604], [-6.666, 12.203, 20.604], [-9.459, 8.133, 20.606], [-9.459, 12.207, 20.605], [-12.14, 8.135, 20.538], [-12.141, 12.205, 20.535], [-5.343, 8.135, 22.587], [-5.343, 12.205, 22.587], [-8.062, 8.135, 22.587], [-8.062, 12.205, 22.587], [-10.781, 8.135, 22.587], [-10.781, 12.205, 22.587], [-6.703, 10.17, 22.587], [-6.703, 6.1, 22.587], [-9.422, 10.17, 22.587], [-9.422, 6.1, 22.587], [-12.14, 10.17, 22.587], [-12.14, 6.1, 22.587], [-5.343, 10.17, 24.579], [-5.343, 6.1, 24.579], [-8.062, 10.17, 24.579], [-8.062, 6.1, 24.579], [-10.781, 10.17, 24.579], [-10.781, 6.1, 24.579], [-6.703, 8.135, 24.579], [-6.703, 12.205, 24.579], [-9.422, 8.135, 24.579], [-9.422, 12.205, 24.579], [-12.14, 8.135, 24.579], [-12.14, 12.205, 24.579]]}, "structure_relaxed_by_DFT": {"cell_angstrom": [[0.0, 8.139, 0.0], [-8.156, 0.0, 0.0], [0.0, 0.0, 30.079]], "elements": ["O", "O", "O", "O", "Hf", "Hf", "Hf", "Hf", "O", "O", "O", "O", "Sr", "Sr", "O", "O", "O", "O", "Sr", "Sr", "O", "O", "O", "O", "Hf", "Hf", "Hf", "Hf", "O", "O", "O", "O", "Sr", "Sr", "O", "O", "O", "O", "Sr", "Sr", "O", "O", "O", "O", "Hf", "Hf", "Hf", "Hf", "O", "O", "O", "O", "Sr", "Sr", "O", "O", "O", "O", "Sr", "Sr", "Al", "Al", "Al", "Al", "Al", "Al", "Co", "Co", "Co", "Co", "Co", "Co", "Al", "Al", "Al", "Al", "Al", "Al", "Co", "Co", "Co", "Co", "Co", "Co", "Al", "Al", "Al", "Al", "Al", "Al", "Co", "Co", "Co", "Co", "Co", "Co", "Al", "Al", "Al", "Al", "Al", "Al", "Co", "Co", "Co", "Co", "Co", "Co"], "positions_angstrom": [[-6.122, 2.038, 5.5], [-4.033, 4.129, 5.71], [-4.033, 8.087, 5.711], [-1.865, 6.107, 5.634], [-6.05, 0.064, 5.914], [-2.015, 8.111, 5.94], [-2.015, 4.103, 5.939], [-6.05, 4.012, 5.914], [-2.011, 2.037, 6.118], [-8.111, 0.047, 6.132], [-8.111, 4.029, 6.132], [-6.13, 6.108, 6.062], [-4.105, 6.106, 7.646], [-8.143, 6.106, 7.68], [-5.843, 3.756, 7.849], [-5.844, 0.319, 7.849], [-2.254, 7.852, 7.866], [-2.255, 4.36, 7.866], [-8.049, 2.038, 7.774], [-3.907, 2.037, 7.86], [-1.764, 2.035, 9.518], [-8.105, 4.385, 9.659], [-8.106, 7.824, 9.66], [-5.722, 6.105, 9.631], [-1.977, 0.008, 9.923], [-6.075, 0.005, 9.916], [-6.074, 4.066, 9.916], [-1.978, 4.063, 9.923], [-6.416, 2.035, 10.115], [-4.029, 0.302, 10.154], [-4.029, 3.768, 10.154], [-2.215, 6.104, 10.237], [-0.035, 6.104, 11.795], [-4.155, 6.104, 11.816], [-1.677, 3.799, 11.941], [-1.677, 0.269, 11.942], [-6.327, 7.873, 11.948], [-6.327, 4.335, 11.947], [-3.932, 2.034, 11.994], [-8.02, 2.034, 12.033], [-5.886, 2.034, 13.744], [-4.008, 4.291, 13.641], [-4.008, 7.916, 13.641], [-1.694, 6.104, 13.801], [-6.044, 8.118, 14.008], [-6.044, 4.089, 14.007], [-1.979, -0.004, 13.99], [-1.979, 4.072, 13.99], [-2.178, 2.034, 14.092], [-8.083, 0.19, 14.31], [-8.083, 3.877, 14.309], [-6.25, 6.104, 14.247], [-4.072, 6.103, 15.754], [-0.063, 6.103, 15.864], [-5.649, 3.922, 16.043], [-5.649, 0.145, 16.044], [-2.331, 7.993, 16.032], [-2.33, 4.214, 16.032], [-7.995, 2.034, 15.958], [-3.979, 2.033, 15.811], [-5.424, 8.179, 17.953], [-5.424, 12.166, 17.952], [-8.068, 8.139, 18.63], [-8.068, 12.206, 18.63], [-10.708, 8.081, 17.938], [-10.708, 12.264, 17.937], [-6.695, 10.172, 18.717], [-6.662, 6.103, 18.672], [-9.493, 10.172, 18.683], [-9.423, 6.103, 18.708], [-12.082, 10.172, 18.657], [-12.197, 6.102, 18.646], [-5.327, 10.171, 20.58], [-5.341, 6.102, 20.597], [-8.075, 10.172, 20.598], [-8.056, 6.102, 20.6], [-10.79, 10.171, 20.61], [-10.801, 6.102, 20.572], [-6.67, 8.139, 20.58], [-6.67, 12.204, 20.58], [-9.46, 8.134, 20.582], [-9.46, 12.209, 20.582], [-12.142, 8.137, 20.511], [-12.143, 12.206, 20.51], [-5.346, 8.136, 22.576], [-5.346, 12.206, 22.576], [-8.064, 8.136, 22.576], [-8.064, 12.206, 22.576], [-10.783, 8.136, 22.576], [-10.783, 12.206, 22.576], [-6.705, 10.171, 22.576], [-6.705, 6.102, 22.576], [-9.424, 10.171, 22.576], [-9.424, 6.102, 22.576], [-12.142, 10.171, 22.576], [-12.142, 6.102, 22.576], [-5.346, 10.171, 24.568], [-5.346, 6.102, 24.568], [-8.064, 10.171, 24.568], [-8.064, 6.102, 24.568], [-10.783, 10.171, 24.568], [-10.783, 6.102, 24.568], [-6.705, 8.136, 24.568], [-6.705, 12.206, 24.568], [-9.424, 8.136, 24.568], [-9.424, 12.206, 24.568], [-12.142, 8.136, 24.568], [-12.142, 12.206, 24.568]]}, "run_times": ["search of a film's placings with PET-MAD (108 atoms): 150 s on 16 vCPUs (AMD EPYC).", "r²SCAN+rVV10 relaxation of a slab, 5 runs (48 to 108 atoms): 34 to 303 s each on 16 vCPUs (AMD EPYC).", "r²SCAN+rVV10 levels of a slab (108 atoms): 100 s on 16 vCPUs (AMD EPYC)."]}